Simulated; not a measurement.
{"property": "core-level binding energies and their shifts (XPS)", "surface": "α-cristobalite SiO₂(101) with 2.4 OSiMe₃ and 2.4 OH per nm²", "species": "CF2 (difluorocarbene), after a reaction on the surface. It has become CHF2 (with H from the slab, bonded to the surface's C). Within the slab 1 C–H bond opened.", "structure_from": "r²SCAN+rVV10 in our DFT code relaxed it, after a search with a learned potential. That search was for the whole adsorbate and met this product on the way, so other products may lie lower, and the barrier to it wasn't calculated. In that functional it lies at -2.87 eV from the clean slab and the free adsorbate.", "series": ["Core levels of the products of the adsorption of CFx on α-cristobalite SiO₂(101) with 2.4 OSiMe₃ and 2.4 OH per nm², changing the number of F", "Core levels of the products of the adsorption of CF2 on the metals, nitrides and oxides that meet in selective deposition, changing the surface", "Core levels of the products of the adsorption of CF2 on α-cristobalite SiO₂(101), changing how the surface is ended"], "slab": "The slab was cut from the bulk crystal, with two sheets of tetrahedra. Its lowest layers are held at the bulk's places, and their cut bonds are capped with H. Its top was annealed with the learned potential PET-MAD-S 1.6, and r²SCAN+rVV10 then chose among several forms. SiMe₃ took the place of H in half of the silanols. Here its cell has 64 O, 36 Si, 48 H, 13 C and 2 F in all, on 1.63 nm², which makes 0.61 of the added species per nm². The groups are crowded, and this is one of several ways to place them.", "definition": "A binding energy is the energy that takes one electron out of that atom's core shell, with the other electrons relaxed and the nuclei held, as in the main line of an X-ray photoelectron spectrum (XPS). It counts from the clean face's vacuum level, with the substrate's own lines held where they are on the clean face, as spectra are aligned in practice. A measured spectrum counts from the sample's Fermi level, and so lies several eV lower, so it's the distances between the lines here, the substrate's included, that compare with one. A shift is this line less the other, so that a positive one is a higher binding energy. Its initial-state part is the change in the depth of the shell's Kohn–Sham level without a hole, and its final-state part is the rest, which is negative where the hole is better screened. Satellites, multiplets and vibrations are left out.", "method": "Plane-wave PAW DFT in VASP 6.6.1, in r²SCAN, HSE06 and PBEsol, all on that one structure, with a cutoff of 450 eV, real-space projectors, Gaussian smearing of 0.05 eV, the Γ point, and the Coulomb kernel cut off across the vacuum. The PAW files are O, Si_GW, H, C and F. Each energy is the difference of two self-consistent total energies, with and without the hole (ΔSCF). The hole is spherical and has no spin, and the rest of the core is frozen. The runs have no spin. The electron leaves the slab. Our own classical correction turns the thin slab, with a hole in every cell, into a thick solid with one hole. It treats the hole as a charge in a layered dielectric (after Komsa and Pasquarello, Phys. Rev. Lett. 110, 095505, 2013), whose permittivity is the slab's own answer to a field in r²SCAN. With a hole the bands' fillings are held, with few or no empty bands, so VASP's warnings of too few bands and of their order are expected. The energy is minimised until a step gains under 3 meV, or for at most 16 steps (twice, if those still gain over 30), in PBEsol from the ground state's orbitals, and then in each other functional from the last one's. That aims at the state which grows out of the ground state, though where the hole pulls an empty level down, electrons can drift into it. Charges are Bader's, from critic2, and count the hole's own. They're only a rough guide to a shift, since a hole makes its atom's basin swell, and the border between two atoms of one element moves easily. So a species' gain of Bader electrons overstates what the hole draws from the slab, most of all where its atom is bonded to the surface. A bond here is a distance within about 0.4 Å of the sum of two covalent radii.", "scale": "The calculation gives only differences, so each functional is made to match one measured line of each element, which no shift depends on: C 1s at 290.84 eV in CH4 gas (as given by Wang and Chong, 2025); F 1s at 694.31 eV in HF gas (as given by Beach, 1985); O 1s at 539.9 eV in H2O gas (as given by Ozaki et al., 2016); Si 2p3/2 at 107.1 eV in SiH4 gas (our estimate from the 107.3 eV that Ozaki et al., 2016 give for Si 2p, which we take for the doublet's centre).", "known_errors": "Our lab check was on OH, water and small molecules on oxides, half of them on TiO₂. r²SCAN missed 14 measured shifts between two lines of one element in one sample by 0.30 eV on average, or 11% of their mean size (HSE06 by 0.31 eV and PBEsol by 0.29 eV), and by 1.1 at most, and had the right sign in 14 of the 14 of 0.2 eV or more. It missed 4 distances between lines of unlike elements by 0.34 eV on average, or 0.16% (HSE06 by 0.26 eV and PBEsol by 0.53 eV), and by 0.5 at most. That met our own marks. It had no case like this one, with such a species on this sort of substrate, so these values' errors may be larger. On the molecules by which we chose the PAW files, r²SCAN's shifts differed on average from those of all-electron PySCF, whose whole core relaxes, by 0.05 eV for C (1%; 10 molecules; 0.03 eV in the final-state part alone), 0.03 eV for F (3%; 8 molecules; 0.01 eV in the final-state part alone), 0.03 eV for O (2%; 8 molecules; 0.05 eV in the final-state part alone) and 0.18 eV for Si (7%; 6 molecules; 0.11 eV in the final-state part alone). In tests on a few insulators and semiconductors, a line moved by 0.03 eV on average and 0.16 at most with the holes twice as far apart, at the same coverage (21 holes, in PBEsol); by 0.03 eV on average and 0.10 at most with a thicker slab (9 holes, in PBEsol); by 0.01 eV on average and 0.08 at most with a finer k-mesh (15 holes, in PBEsol); by 0.03 eV on average and 0.13 at most with a cutoff of 600 eV and exact projectors (9 holes, in r²SCAN). Between our thin slabs of one compound, the distance of the substrate's own lines from each other varies by up to about 0.4 eV (0.7 in SrTiO₃). No shift of a surface species from a free molecule was checked against measurements, and such a one also has the error of the face's vacuum level. The lines are for this coverage, and include the field of the species in the other cells. In three PBEsol tests outside metals, a quarter of the coverage moved a line by 0.14 to 0.37 eV, or 14 to 27% of the species' change to the vacuum level. A line also depends on its structure: bonds 0.02 Å shorter moved one molecule's Hf 4f by 0.22 eV.", "substrate": {"about": "Its own lines are of a hole on one atom near the clean slab's middle, which is only 7 Å under its outermost atoms, moved by their initial-state shifts to the mean of that element's atoms there.", "binding_energy_eV": {"Si 2p3/2": {"r²SCAN": 107.84, "HSE06": 107.87, "PBEsol": 107.58}, "O 1s": {"r²SCAN": 537.27, "HSE06": 537.23, "PBEsol": 537.22}}, "electronic_permittivity_in_the_slab's_middle_in_r²SCAN": 2.2, "change_of_the_vacuum_level_from_the_clean_face's_in_r²SCAN_eV": -0.17}, "lines": [{"line": "C 1s", "atom": "C1", "which_is": "C in CHF2, bonded to H and 2 F, and to C of the surface", "atoms_like_it_with_itself": 1, "bond_lengths_ang": {"H": [1.09], "F": [1.37, 1.39], "surface C": [1.5]}, "height_over_the_clean_face's_outermost_heavy_atom_ang": -0.4, "binding_energy_eV": {"r²SCAN": 294.91, "HSE06": 295.06, "PBEsol": 294.75}, "shifts": [{"from": "free CF2's C bonded to 2 F", "eV": {"r²SCAN": -3.29, "HSE06": -3.51, "PBEsol": -3.37}, "initial-state_part_in_r²SCAN_eV": -1.07, "final-state_part_in_r²SCAN_eV": -2.22}], "in_r²SCAN": {"bader_charge_without_and_with_the_hole_e": [1.08, 0.17], "species'_gain_of_bader_electrons_with_the_hole": 0.63, "correction_for_the_hole's_images_already_included_eV": 2.25}}, {"line": "F 1s", "atom": "F2", "which_is": "F in CHF2, bonded to C", "atoms_like_it_with_itself": 2, "bond_lengths_ang": {"C": [1.37]}, "height_over_the_clean_face's_outermost_heavy_atom_ang": 0.2, "binding_energy_eV": {"r²SCAN": 692.16, "HSE06": 692.16, "PBEsol": 692.14}, "shifts": [{"from": "free CF2's F bonded to C", "eV": {"r²SCAN": -3.33, "HSE06": -3.31, "PBEsol": -3.39}, "initial-state_part_in_r²SCAN_eV": -2.06, "final-state_part_in_r²SCAN_eV": -1.27}], "in_r²SCAN": {"bader_charge_without_and_with_the_hole_e": [-0.68, 0.06], "species'_gain_of_bader_electrons_with_the_hole": 0.33, "range_of_the_like_atoms'_initial-state_shifts_from_this_one_eV": [0.0, 0.19], "correction_for_the_hole's_images_already_included_eV": 2.27}}, {"line": "C 1s", "atom": "C3", "which_is": "surface C bonded to 2 H and Si, and to C of the species", "atoms_like_it_with_itself": 1, "bond_lengths_ang": {"H": [1.09, 1.09], "Si": [1.89], "species C": [1.5]}, "height_over_the_clean_face's_outermost_heavy_atom_ang": -0.3, "binding_energy_eV": {"r²SCAN": 289.72, "HSE06": 289.76, "PBEsol": 289.73}, "in_r²SCAN": {"bader_charge_without_and_with_the_hole_e": [-0.6, -1.36], "correction_for_the_hole's_images_already_included_eV": 2.26}}], "agreement_of_the_functionals": {"shifts_whose_sign_they_agree_on": 2, "shifts_whose_sign_they_disagree_on": 0, "their_mean_span": "0.15 eV, or 5% of the shifts' mean size"}, "clean_face's_top_atoms'_binding_energies_in_r²SCAN_eV": ["C bonded to 3 H and Si, 0.0 Å deep: 289.00", "C bonded to 3 H and Si, 0.8 Å deep: 288.84", "C bonded to 3 H and Si, 1.9 Å deep: 288.60"], "structure": {"about": "In Å, with z along the outward normal. The atoms with lines are numbered, and the rest of the species and the slab's nearest atoms follow.", "cell_ang": [[12.857, 0.0, 0.0], [-2.052, 12.692, 0.0], [0.0, 0.0, 23.0]], "atoms": ["C1 0.00 0.00 0.00", "F2 0.31 -1.23 0.53", "C3 1.16 0.95 0.07", "H -0.91 0.34 0.49", "F -0.34 -0.24 -1.33", "H 1.34 1.17 1.13", "H 2.04 0.43 -0.31", "H 0.84 -1.02 -2.56", "Si 0.88 2.55 -0.89", "H -1.56 2.18 -0.88", "H -2.44 -1.97 -1.27", "O 1.53 -1.57 -2.94", "H 2.89 -1.60 -0.56", "O 1.22 2.19 -2.46", "C -0.89 3.01 -0.66", "H -0.56 -3.77 -0.64", "H -1.05 3.33 0.38", "H 3.46 1.49 -1.85", "C 2.01 3.91 -0.33", "H -3.54 -1.35 -0.04", "H 3.52 -0.97 0.97", "H 4.18 1.93 -0.29", "O -1.56 -0.34 -4.39", "O -2.49 1.66 -2.99", "H 1.86 4.16 0.72", "H 3.06 3.66 -0.47", "C 4.36 1.43 -1.25", "C 3.81 -1.40 0.00", "C -3.49 -1.85 -1.00"]}, "run_times": ["the ground state of a slab in VASP, in PBEsol and then r²SCAN and then HSE06, with its answer to a field (163 atoms): 1,405 s on 16 vCPUs (Intel Xeon).", "a core hole of a slab in VASP, in PBEsol and then r²SCAN and then HSE06, 3 runs (163 atoms): 884 to 1,304 s each on 16 vCPUs (AMD EPYC, Intel Xeon)."]}